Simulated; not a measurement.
{"formula": "MgAl2Se4", "space_group": "R-3m", "property": "point defect", "of": {"defect": "Si on Al's site"}, "method": {"name": "r²SCAN+rVV10 supercell at one k-point, searched from several starting structures in PBEsol, corrected for its size, and set against HSE06's band edges", "program": "VASP 6.6.1, with our DFT code for the band edges and the permittivity, and pydefect 0.10.1 for the correction", "known_error": "Twenty donors' levels were 0.15 eV from measured ones on average, but the seven deeper than 0.1 eV were 0.4 off and the worst 1.4; formation energies were 0.5 eV off for Schottky and Frenkel pairs, nearly all in halides, and a like calculation of neutral oxygen vacancies was 0.8 eV off."}, "notes": ["Charges from +1 to −1 were calculated, in a supercell of 49 atoms whose images lie 10.3 Å apart. There, at one mean-value k-point, away from Γ, VASP relaxed twelve defect structures with PBEsol, and then, with r²SCAN+rVV10, the best at each charge that the defect held. A relaxation stops, often at its first step in the second functional, once it is predicted to gain under 4 meV more in the first or 8 meV in the second, and that gain is counted. One that runs out of steps may have up to 50 meV left. The size correction (after Kumagai and Oba) uses a static permittivity of 6.4 to 9.0 by axis.", "Only the nearest neighbours are listed, so longer bonds may be left out.", "The remaining notes are on the crystal's structure and ground state.", "The gap in r²SCAN+rVV10 is typically 20 to 30% too narrow, by our tests."], "caution": "Some of these results are doubtful; see the notes after them.", "structure": {"cell": {"a": 3.875, "c": 38.693}, "sites": [["Mg", "3a", 0, 0, 0], ["Al", "6c", 0, 0, 0.2372], ["Se", "6c", 0, 0, 0.1234], ["Se", "6c", 0, 0, 0.2962]], "relaxed_in": "r²SCAN+rVV10", "starting_structure": "a calculated one from the Materials Project"}, "values": {"host_band_gap_eV": 2.08, "stable_charges": null, "transition_levels": [{"charges": "+1/0", "above_valence_band_eV": null, "below_conduction_band_eV": null}, {"charges": "0/-1", "above_valence_band_eV": null, "below_conduction_band_eV": null}], "formation_energy_with_fermi_level_at_valence_band_top_eV": {"+1": 0.24, "0": null, "-1": 2.69}, "formation_energy_with_fermi_level_in_mid_gap_eV": null, "growth_for_these_energies": {"favours_the_defect": "most", "chemical_potentials_from_elements_at_0_K_eV": {"Si": 0.0, "Al": -1.22}, "in_equilibrium_with": ["elemental Si", "solid Al₂Se₃ (structure by analogy)", "solid MgSe from the Materials Project", "solid Mg₂SiSe₄ from the Materials Project"]}, "unpaired_electrons": {"+1": 0, "0": 1, "-1": 0}}, "ground_state": {"method": "r²SCAN+rVV10", "program": "our DFT code", "energy_above_hull_meV_per_atom": 23, "magnetic_order": "none"}, "notes_on_the_results": {"notes": ["Aligned by the mean electrostatic potential, HSE06's valence-band top lies 0.32 eV below r²SCAN+rVV10's, and its conduction-band bottom 0.03 eV above r²SCAN+rVV10's, whose gap is 1.73 eV with the supercell's settings. Unless it is said below, a deep level stays put while those edges move, so its depth changes by that edge's shift.", "The charges' crossing (+1/−1) lies 1.22 eV above the valence-band top.", "At a charge of +1, it has 4 Se at 2.18 to 2.39 Å, where Al had 4 Se at 2.29 to 2.47 Å. At a charge of −1, it has 3 Se at 2.23 to 2.59 Å and 1 Al at 2.70 Å, where Al had 4 Se at 2.29 to 2.47 Å (of which 1 Se is now 4.18 Å away), and lies 1.6 Å off the site. At a charge of 0 the defect has the localised electron. 31% of its orbital is on one Si, with 56% in all on four Se nearby. The Si's 4 bonds to Se, of 2.18 to 2.39 Å, lengthen by between 0.06 and 0.20 Å.", "These energies put the crystal 3 meV per atom above its competing phases of other formulas, which is within the functional's error, so it is taken as level with them, which narrows the chemical potentials' range or fixes them.", "The following capture's numbers are only for information, and aren't settled, since the energy of one of its two charges isn't. At a charge of 0 the defect can capture a hole from the valence-band top, which frees 0.85 eV. The atoms then move, by 4.0 amu^½ Å in mass-weighted distance, and give 0.77 eV to phonons, so the emission peaks at 0.08 eV. Of that relaxation, 0.14 eV is the correction for the cell's size, mostly for the ions' polarisation beyond it. The motion and its forces are only those within the cell. By the forces that set off that motion, the phonons' mean energy is 26 meV, and so the Huang–Rhys factor is 30. That makes the band 0.33 eV wide at half its height in the cold, and 0.49 eV at 300 K. The two states' parabolas cross 0.00 eV up, which is the classical barrier to capture without light. Any error in HSE06's gap passes into these energies.", "At a charge of 0 the electron is loosely trapped. In our tests such ones came out up to 1.1 eV deeper than in HSE06, so that charge's energy and levels aren't settled. That charge may be the lowest in mid-gap, so the energy there isn't settled.", "These numbers aren't settled, and are only for information. The charges that came out stable are +1, 0 and −1. With the Fermi level at the valence-band top, the formation energy came out at 1.09 eV at a charge of 0. A localised carrier's energy is from an orbital of the distorted cell without it, and moves with its band edge from r²SCAN to HSE06. Counted from the valence-band top, the runs put the level (+1/0) at 0.85 eV and the level (0/−1) at 1.60 eV. In mid-gap the formation energy came out at 1.09 eV.", "The remaining notes are on the crystal's structure and ground state.", "The crystal lies 23 meV per atom above another structure of this formula, one built by analogy with a form of ZnAl₂Se₄, in space group I-4."]}, "run_times": {"this_property": ["Our DFT code, r²SCAN single point, 2 runs (7 atoms): 10 s (256 k-points) and 11 s (64 k-points) on 4 vCPUs.", "Our DFT code, r²SCAN single point with band energies, 3 runs (7 atoms): from 6 s (128 k-points, bands at 4 k-points) to 9 s (64 k-points, bands at 59 k-points) on 4 vCPUs, summing to 23 s.", "Our DFT code, HSE06 single point with band energies (7 atoms, 64 k-points, bands at 2 k-points): 21 s on 16 vCPUs (AMD EPYC).", "Our DFT code, r²SCAN DFPT Γ-point phonons, permittivity and Born charges with their ground state (7 atoms, 98 k-points, 392-point k-mesh for the density and further k-points of its own for the field's response): 3.4 min on 4 vCPUs (Intel Xeon Platinum 8259CL).", "pydefect, finite-size charge corrections, 16 runs: 2 to 3 s each on 4 vCPUs (Intel Xeon), summing to 35 s.", "Its runs, timed or not, include those on the perfect crystal, and any on an element, but not those behind its hull of competing phases."]}}